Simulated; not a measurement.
{"series": "Core levels of the products of the adsorption of SiH3(NSi2H6) on the bare (100) faces of group IV", "what_changes": "the crystal", "about": "These values are gathered from the members' own records, and the series may have further members that aren't given here. A pair of members is compared in the methods that have both. The methods disagree on it if two put it in opposite orders, each by more than any stated margin, and it's otherwise too close to tell if one is within that margin. Signs are counted likewise. A percentage is null where the mean size is within the margin. Agreement between methods doesn't show that they're right.", "quantities": [{"quantity": "Si 2p3/2 binding energy from the clean face's vacuum level, in eV", "methods_and_checks": ["Plane-wave PAW DFT in VASP 6.6.1, as the difference of total energies with and without a core hole, corrected on a surface for the hole's periodic images. Each functional takes the same structure, which r²SCAN+rVV10 in our DFT code relaxed, mostly from a learned potential's proposal. Each element's binding energies are tied to one measured line, so the functionals' agreement on their size shows little, and it's their changes between members that test them. The runs have a frozen core, and on our test molecules r²SCAN's 2p shifts of Al, Si, P and S were on average 6 to 7% larger than all-electron PySCF's, by up to 0.6 eV, and some metals' were off by as large a share or more. A small shift whose initial- and final-state parts nearly cancel can be off by a larger one. A member with unlike atoms of an element gives the sort that its note names. Unless the quantity names an element, that atom can be of another element from one member to the next, as the one that binds comes first. Outside metals each face has its own zero, its vacuum level, so a change of binding energy between faces includes that of their potentials, and spectra wouldn't show it as it stands. Members can differ in their site and coverage, and their own records have the known errors."], "members": [{"member": "bare Si(100), with buckled dimers (p(2×2))", "note": "2p3/2 of Si in H8NSi3, bonded to 2 H and N, and to Si of the surface; its sort is unchecked against measurements", "r²SCAN": 105.94, "HSE06": 105.95, "PBEsol": 105.83}, {"member": "bare Si₀.₅Ge₀.₅(100), with buckled dimers (p(2×2))", "note": "2p3/2 of Si in SiH3, bonded to 3 H, and to Ge of the surface; its sort is unchecked against measurements", "r²SCAN": 105.11, "HSE06": 105.1, "PBEsol": 105.04}, {"member": "bare Ge(100), with buckled dimers (p(2×2))", "note": "2p3/2 of Si in H8NSi3, bonded to 2 H and N, and to Ge of the surface; its sort is unchecked against measurements", "r²SCAN": 105.63, "HSE06": 105.62, "PBEsol": 105.53}], "agreement": {"margin": 0.1, "all methods": {"on_each_member's_sign": {"agree": 3, "disagree": 0}, "on_each_pair's_order": {"agree": 3, "disagree": 0}}, "HSE06 against r²SCAN": {"on_each_member's_sign": {"agree": 3, "disagree": 0}, "on_each_pair's_order": {"agree": 3, "disagree": 0}, "mean_difference": -0.00333, "mean_absolute_difference_as_percent_of_the_mean_size": 0.0, "mean_absolute_difference_in_changes_between_members_as_percent_of_their_mean_size": 2.4}, "PBEsol against r²SCAN": {"on_each_member's_sign": {"agree": 3, "disagree": 0}, "on_each_pair's_order": {"agree": 3, "disagree": 0}, "mean_difference": -0.0933, "mean_absolute_difference_as_percent_of_the_mean_size": 0.1, "mean_absolute_difference_in_changes_between_members_as_percent_of_their_mean_size": 4.8}}}, {"quantity": "shift from free SiH3(NSi2H6)'s Si bonded to 3 H and N, in eV", "methods_and_checks": ["Plane-wave PAW DFT in VASP 6.6.1, as the difference of total energies with and without a core hole, corrected on a surface for the hole's periodic images. Each functional takes the same structure, which r²SCAN+rVV10 in our DFT code relaxed, mostly from a learned potential's proposal. Each element's binding energies are tied to one measured line, so the functionals' agreement on their size shows little, and it's their changes between members that test them. The runs have a frozen core, and on our test molecules r²SCAN's 2p shifts of Al, Si, P and S were on average 6 to 7% larger than all-electron PySCF's, by up to 0.6 eV, and some metals' were off by as large a share or more. A small shift whose initial- and final-state parts nearly cancel can be off by a larger one. A member with unlike atoms of an element gives the sort that its note names. Unless the quantity names an element, that atom can be of another element from one member to the next, as the one that binds comes first. Outside metals each face has its own zero, its vacuum level, so a change of binding energy between faces includes that of their potentials, and spectra wouldn't show it as it stands. Members can differ in their site and coverage, and their own records have the known errors."], "members": [{"member": "bare Si(100), with buckled dimers (p(2×2))", "note": "2p3/2 of Si in H8NSi3, bonded to 2 H and N, and to Si of the surface; counted from free SiH3(NSi2H6)'s Si bonded to 3 H and N; its sort is unchecked against measurements", "r²SCAN": -1.22, "HSE06": -1.2, "PBEsol": -1.28}, {"member": "bare Si₀.₅Ge₀.₅(100), with buckled dimers (p(2×2))", "note": "2p3/2 of Si in SiH3, bonded to 3 H, and to Ge of the surface; counted from free SiH3(NSi2H6)'s Si bonded to 3 H and N; its sort is unchecked against measurements", "r²SCAN": -2.05, "HSE06": -2.05, "PBEsol": -2.07}, {"member": "bare Ge(100), with buckled dimers (p(2×2))", "note": "2p3/2 of Si in H8NSi3, bonded to 2 H and N, and to Ge of the surface; counted from free SiH3(NSi2H6)'s Si bonded to 3 H and N; its sort is unchecked against measurements", "r²SCAN": -1.53, "HSE06": -1.53, "PBEsol": -1.58}], "agreement": {"margin": 0.1, "all methods": {"on_each_member's_sign": {"agree": 3, "disagree": 0}, "on_each_pair's_order": {"agree": 3, "disagree": 0}}, "HSE06 against r²SCAN": {"on_each_member's_sign": {"agree": 3, "disagree": 0}, "on_each_pair's_order": {"agree": 3, "disagree": 0}, "mean_difference": 0.00667, "mean_absolute_difference_as_percent_of_the_mean_size": 0.4, "mean_absolute_difference_in_changes_between_members_as_percent_of_their_mean_size": 2.4}, "PBEsol against r²SCAN": {"on_each_member's_sign": {"agree": 3, "disagree": 0}, "on_each_pair's_order": {"agree": 3, "disagree": 0}, "mean_difference": -0.0433, "mean_absolute_difference_as_percent_of_the_mean_size": 2.7, "mean_absolute_difference_in_changes_between_members_as_percent_of_their_mean_size": 4.8}}}, {"quantity": "N 1s binding energy from the clean face's vacuum level, in eV", "methods_and_checks": ["Plane-wave PAW DFT in VASP 6.6.1, as the difference of total energies with and without a core hole, corrected on a surface for the hole's periodic images. Each functional takes the same structure, which r²SCAN+rVV10 in our DFT code relaxed, mostly from a learned potential's proposal. Each element's binding energies are tied to one measured line, so the functionals' agreement on their size shows little, and it's their changes between members that test them. The runs have a frozen core, and on our test molecules r²SCAN's 2p shifts of Al, Si, P and S were on average 6 to 7% larger than all-electron PySCF's, by up to 0.6 eV, and some metals' were off by as large a share or more. A small shift whose initial- and final-state parts nearly cancel can be off by a larger one. A member with unlike atoms of an element gives the sort that its note names. Unless the quantity names an element, that atom can be of another element from one member to the next, as the one that binds comes first. Outside metals each face has its own zero, its vacuum level, so a change of binding energy between faces includes that of their potentials, and spectra wouldn't show it as it stands. Members can differ in their site and coverage, and their own records have the known errors."], "members": [{"member": "bare Si(100), with buckled dimers (p(2×2))", "note": "1s of N in H8NSi3, bonded to 3 Si; its sort is unchecked against measurements", "r²SCAN": 403.33, "HSE06": 403.32, "PBEsol": 403.35}, {"member": "bare Si₀.₅Ge₀.₅(100), with buckled dimers (p(2×2))", "note": "1s of N in H6NSi2, bonded to 2 Si, and to Si of the surface; its sort is unchecked against measurements", "r²SCAN": 402.35, "HSE06": 402.34, "PBEsol": 402.42}, {"member": "bare Ge(100), with buckled dimers (p(2×2))", "note": "1s of N in H8NSi3, bonded to 3 Si; its sort is unchecked against measurements", "r²SCAN": 403.0, "HSE06": 402.99, "PBEsol": 403.02}], "agreement": {"margin": 0.1, "all methods": {"on_each_member's_sign": {"agree": 3, "disagree": 0}, "on_each_pair's_order": {"agree": 3, "disagree": 0}}, "HSE06 against r²SCAN": {"on_each_member's_sign": {"agree": 3, "disagree": 0}, "on_each_pair's_order": {"agree": 3, "disagree": 0}, "mean_difference": -0.01, "mean_absolute_difference_as_percent_of_the_mean_size": 0.0, "mean_absolute_difference_in_changes_between_members_as_percent_of_their_mean_size": 0.0}, "PBEsol against r²SCAN": {"on_each_member's_sign": {"agree": 3, "disagree": 0}, "on_each_pair's_order": {"agree": 3, "disagree": 0}, "mean_difference": 0.0367, "mean_absolute_difference_as_percent_of_the_mean_size": 0.0, "mean_absolute_difference_in_changes_between_members_as_percent_of_their_mean_size": 5.1}}}, {"quantity": "shift from free SiH3(NSi2H6)'s N bonded to 3 Si, in eV", "methods_and_checks": ["Plane-wave PAW DFT in VASP 6.6.1, as the difference of total energies with and without a core hole, corrected on a surface for the hole's periodic images. Each functional takes the same structure, which r²SCAN+rVV10 in our DFT code relaxed, mostly from a learned potential's proposal. Each element's binding energies are tied to one measured line, so the functionals' agreement on their size shows little, and it's their changes between members that test them. The runs have a frozen core, and on our test molecules r²SCAN's 2p shifts of Al, Si, P and S were on average 6 to 7% larger than all-electron PySCF's, by up to 0.6 eV, and some metals' were off by as large a share or more. A small shift whose initial- and final-state parts nearly cancel can be off by a larger one. A member with unlike atoms of an element gives the sort that its note names. Unless the quantity names an element, that atom can be of another element from one member to the next, as the one that binds comes first. Outside metals each face has its own zero, its vacuum level, so a change of binding energy between faces includes that of their potentials, and spectra wouldn't show it as it stands. Members can differ in their site and coverage, and their own records have the known errors."], "members": [{"member": "bare Si(100), with buckled dimers (p(2×2))", "note": "1s of N in H8NSi3, bonded to 3 Si; counted from free SiH3(NSi2H6)'s N bonded to 3 Si; its sort is unchecked against measurements", "r²SCAN": -0.54, "HSE06": -0.55, "PBEsol": -0.66}, {"member": "bare Si₀.₅Ge₀.₅(100), with buckled dimers (p(2×2))", "note": "1s of N in H6NSi2, bonded to 2 Si, and to Si of the surface; counted from free SiH3(NSi2H6)'s N bonded to 3 Si; its sort is unchecked against measurements", "r²SCAN": -1.51, "HSE06": -1.54, "PBEsol": -1.58}, {"member": "bare Ge(100), with buckled dimers (p(2×2))", "note": "1s of N in H8NSi3, bonded to 3 Si; counted from free SiH3(NSi2H6)'s N bonded to 3 Si; its sort is unchecked against measurements", "r²SCAN": -0.87, "HSE06": -0.88, "PBEsol": -0.99}], "agreement": {"margin": 0.1, "all methods": {"on_each_member's_sign": {"agree": 3, "disagree": 0}, "on_each_pair's_order": {"agree": 3, "disagree": 0}}, "HSE06 against r²SCAN": {"on_each_member's_sign": {"agree": 3, "disagree": 0}, "on_each_pair's_order": {"agree": 3, "disagree": 0}, "mean_difference": -0.0167, "mean_absolute_difference_as_percent_of_the_mean_size": 1.7, "mean_absolute_difference_in_changes_between_members_as_percent_of_their_mean_size": 2.1}, "PBEsol against r²SCAN": {"on_each_member's_sign": {"agree": 3, "disagree": 0}, "on_each_pair's_order": {"agree": 3, "disagree": 0}, "mean_difference": -0.103, "mean_absolute_difference_as_percent_of_the_mean_size": 10.6, "mean_absolute_difference_in_changes_between_members_as_percent_of_their_mean_size": 5.2}}}, {"quantity": "shift from the substrate's own line, of a surface atom that the species has changed, in eV", "methods_and_checks": ["Plane-wave PAW DFT in VASP 6.6.1, as the difference of total energies with and without a core hole, corrected on a surface for the hole's periodic images. Each functional takes the same structure, which r²SCAN+rVV10 in our DFT code relaxed, mostly from a learned potential's proposal. Each element's binding energies are tied to one measured line, so the functionals' agreement on their size shows little, and it's their changes between members that test them. The runs have a frozen core, and on our test molecules r²SCAN's 2p shifts of Al, Si, P and S were on average 6 to 7% larger than all-electron PySCF's, by up to 0.6 eV, and some metals' were off by as large a share or more. A small shift whose initial- and final-state parts nearly cancel can be off by a larger one. A member with unlike atoms of an element gives the sort that its note names. Unless the quantity names an element, that atom can be of another element from one member to the next, as the one that binds comes first. Outside metals each face has its own zero, its vacuum level, so a change of binding energy between faces includes that of their potentials, and spectra wouldn't show it as it stands. Members can differ in their site and coverage, and their own records have the known errors."], "members": [{"member": "bare Si(100), with buckled dimers (p(2×2))", "note": "2p3/2 of surface Si bonded to 3 Si, and to Si of the species; its sort is unchecked against measurements", "r²SCAN": 0.18, "HSE06": 0.2, "PBEsol": 0.16}, {"member": "bare Si₀.₅Ge₀.₅(100), with buckled dimers (p(2×2))", "note": "2p3/2 of surface Si bonded to Si and 2 Ge, and to N of the species; its sort is unchecked against measurements", "r²SCAN": 0.61, "HSE06": 0.62, "PBEsol": 0.54}, {"member": "bare Ge(100), with buckled dimers (p(2×2))", "note": "3d5/2 of surface Ge bonded to 3 Ge, and to Si of the species; its sort is unchecked against measurements", "r²SCAN": 0.1, "HSE06": 0.12, "PBEsol": 0.08}], "agreement": {"margin": 0.1, "all methods": {"on_each_member's_sign": {"agree": 2, "disagree": 0, "too_close_to_tell": 1}, "on_each_pair's_order": {"agree": 2, "disagree": 0, "too_close_to_tell": 1}}, "HSE06 against r²SCAN": {"on_each_member's_sign": {"agree": 2, "disagree": 0, "too_close_to_tell": 1}, "on_each_pair's_order": {"agree": 2, "disagree": 0, "too_close_to_tell": 1}, "mean_difference": 0.0167, "mean_absolute_difference_as_percent_of_the_mean_size": 5.6, "mean_absolute_difference_in_changes_between_members_as_percent_of_their_mean_size": 2.0}, "PBEsol against r²SCAN": {"on_each_member's_sign": {"agree": 2, "disagree": 0, "too_close_to_tell": 1}, "on_each_pair's_order": {"agree": 2, "disagree": 0, "too_close_to_tell": 1}, "mean_difference": -0.0367, "mean_absolute_difference_as_percent_of_the_mean_size": 12.4, "mean_absolute_difference_in_changes_between_members_as_percent_of_their_mean_size": 9.8}}}]}